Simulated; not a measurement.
{"formula": "Mg7In4", "space_group": "P-6m2", "property": "Bader charges", "method": {"name": "r²SCAN, with Bader's analysis of the density", "program": "our DFT code", "known_error": "In our tests on over 100 crystals, our DFT code's and VASP's mean charges of an element differed by 0.01 e in the median, and by about 0.3 e at most, in perchlorates, where our DFT code's match a calculation with all the electrons."}, "notes": ["Sites are numbered by element in the order of the structure's list, and are given only where an element's atoms differ by 0.05 e or more.", "A Bader charge is not an oxidation state: in a salt it's usually smaller, and in an alloy it also counts how the atoms share the space.", "Our own script averages the atoms' charges, and gives any maximum of the density on a bond between two like atoms of a non-metal or metalloid to those atoms.", "Electrons between the atoms, as in an electride, count as an atom's unless the density has a maximum there."], "structure": {"cell": {"a": 9.409, "c": 3.357}, "sites": [["Mg", "1a", 0, 0, 0], ["Mg", "3j", 0.5247, 0.4753, 0], ["Mg", "3k", 0.1846, 0.8154, 0.5], ["In", "1c", "1/3", "2/3", 0], ["In", "3k", 0.8317, 0.1683, 0.5]], "relaxed_in": "r²SCAN", "starting_structure": "a calculated one from the Alexandria database"}, "values": {"mean_charges_e": {"Mg": 1.41, "In": -2.47}, "charges_of_unlike_sites_e": {"In1": -2.82, "In2": -2.36}, "mean_basin_volumes_Å3": {"Mg": 8.7, "In": 49.0}}, "ground_state": {"method": "r²SCAN", "program": "our DFT code", "energy_above_hull_meV_per_atom": 11, "magnetic_order": "none"}, "run_times": {"this_property": ["Our DFT code, r²SCAN single point with Bader charges (11 atoms, 405 k-points): 30 s on 4 vCPUs (AMD EPYC)."]}}